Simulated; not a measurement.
{"formula": "Sr13Al6Si8O", "space_group": "C2/m", "property": "surface energy and work function", "of": {"face": "(1 0 0)", "termination": "2 Sr, with Sr at 0.18 Å beneath it as cut"}, "method": {"name": "r²SCAN on a slab", "program": "dft", "known_error": "In our r²SCAN tests, work functions were 0.2 eV too low on average and up to 0.7 (37 faces of 16 crystals), and five elements' mean surface energies within 21% of measurement; compounds' are untested."}, "notes": ["The surface stress is rough: in our test on one face of a metal, it went from 0.8 to 1.9 N/m with the mesh and the thickness.", "The slab is bare and stoichiometric. A learned potential (PET-OMat) chose its cut and starting positions, from which r²SCAN relaxed it. A reconstruction may have been missed, and no other thickness was tried."], "values": {"surface_energy_J_per_m2": 0.45, "work_function_eV": 2.29, "tensile_surface_stress_averaged_over_directions_N_per_m": 1.0, "outer_atoms_move_out_from_slab_middle_A": {"Sr": -0.04}}, "structure": {"cell": {"a": 22.861, "b": 4.833, "c": 17.538, "beta": 125.25}, "sites": [["Sr", "2a", 0, 0, 0], ["Sr", "4i", 0.3056, 0, 0.3523], ["Sr", "4i", 0.3061, 0, 0.1089], ["Sr", "4i", 0.3154, 0, 0.609], ["Sr", "4i", 0.3475, 0, 0.8843], ["Sr", "4i", 0.4974, 0, 0.1402], ["Sr", "4i", 0.4984, 0, 0.3797], ["Al", "4i", 0.0658, 0, 0.3092], ["Al", "4i", 0.0692, 0, 0.5523], ["Al", "4i", 0.0726, 0, 0.7948], ["Si", "4i", 0.13, 0, 0.2338], ["Si", "4i", 0.1325, 0, 0.965], ["Si", "4i", 0.1386, 0, 0.4834], ["Si", "4i", 0.1443, 0, 0.7282], ["O", "2b", 0, 0.5, 0]], "relaxed_in": "r²SCAN", "starting_structure": "a calculated one from the Materials Project", "slab": {"atoms": 56, "thickness_A": 18.7, "surface_cell": {"a": 4.83, "b": 17.54, "gamma": 90.0}}}, "ground_state": {"method": "r²SCAN", "program": "dft", "energy_above_hull_meV_per_atom": 5, "magnetic_order": "none"}, "notes_on_the_results": {"notes": ["The cut breaks 9.4 Sr–Sr (3.96 to 4.02 Å) and 7.1 Sr–Si (3.25 to 3.30 Å) bonds per nm², besides 2.4 Sr–Si (3.79 Å) contacts, for the two new faces together."]}, "run_times": {"this_property": ["The learned potential PET-OMat, first guess at the structure, which DFT may not use (28 atoms): 9 s on 4 vCPUs (AMD EPYC).", "The learned potential PET-OMat, screening and relaxations of candidate slabs, 5 runs: from 11 s (at most 112 atoms) to 8.2 min (at most 112 atoms, 14 faces) on 16 vCPUs (AMD EPYC), summing to 13 min.", "r²SCAN relaxation in a fixed cell, 4 runs (cell with vacuum): from 71 s (28 atoms, 32 k-points, 5 steps) to 3.1 min (140 atoms, 6 k-points, 6 steps) on 16 vCPUs (AMD EPYC), summing to 7.0 min.", "r²SCAN single point, 8 runs: from 70 s (28 atoms, 60 k-points, cell with vacuum) to 2.9 min (140 atoms, 12 k-points, cell with vacuum) on 16 vCPUs (AMD EPYC), summing to 16 min.", "Together these used 9.6 vCPU-hours.", "These runs were for 4 cuts of its faces together."]}}